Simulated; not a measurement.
{"formula": "Cu3Mn2O8", "space_group": "P-1", "property": "altermagnetism and spin splitting", "method": {"name": "r²SCAN+U (U = 3 eV on Cu and 1.7 eV on Mn)", "program": "dft", "known_error": "Its classing of a given order agreed with a second analysis for all 137 antiferromagnets in our tests, so it is as sure as the calculated order and structure."}, "notes": ["The remaining notes are on the crystal's structure and ground state.", "In our tests on ten oxides and oxychlorides of divalent Cu, the gap in r²SCAN with a U missed measured ones by 0.4 eV on average, and was from 1.0 too narrow to 0.4 too wide.", "r²SCAN+U can choose the wrong magnetic order, or give one to a crystal that really has none.", "Where Cu is beyond divalent, the gap and the moments can be false: r²SCAN with a U gave both to LaCuO₃, whose films are paramagnetic metals (Wang et al., arXiv:2504.07369, 2025)."], "caution": "The crystal's structure or ground state is in some doubt; see the notes after the results.", "values": {"is_altermagnet": false, "largest_spin_moment_within_a_sphere_μB": 1.49}, "structure": {"cell": {"a": 5.05, "b": 5.372, "c": 6.406, "alpha": 69.58, "beta": 87.25, "gamma": 68.3}, "sites": [["Cu", "1a", 0, 0, 0], ["Cu", "2i", 0.2715, 0.2108, 0.3183], ["Mn", "2i", 0.3636, 0.3495, 0.7792], ["O", "2i", 0.1384, 0.6769, 0.6453], ["O", "2i", 0.2252, 0.2076, 0.0231], ["O", "2i", 0.3148, 0.6399, 0.1707], ["O", "2i", 0.3763, 0.1379, 0.6258]], "relaxed_in": "r²SCAN+U (U = 3 eV on Cu and 1.7 eV on Mn)", "starting_structure": "a calculated one from the Open Quantum Materials Database"}, "ground_state": {"method": "r²SCAN+U", "program": "dft", "energy_above_hull_meV_per_atom": 190, "magnetic_order": "antiferromagnetic"}, "notes_on_the_results": {"notes": ["In the calculated order, spins are opposed in all of the Cu2–Cu2 pairs at 2.97 Å and in all of the Cu1–Mn pairs at 3.06 Å. An element's sites are numbered as they come in the structure. The real crystal's pattern can be another.", "It isn't an altermagnet, since a translation takes one spin's atoms to the other's, which makes the two spins' bands the same at every k-point. None of the orders that were searched is one.", "The remaining notes are on the crystal's structure and ground state.", "In rougher runs, whose k-points may differ, another magnetic order lies only 3.4 meV per Cu or Mn atom above the one that is given, and has a gap in r²SCAN+U that is about 0.3 eV narrower."]}}